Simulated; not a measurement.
{"formula": "YBO3", "space_group": "C2/c", "property": "Seebeck coefficient against doping and temperature", "of": {"carriers": "holes"}, "method": {"name": "Boltzmann equation at a constant relaxation time, on r²SCAN's bands with spin–orbit coupling", "program": "The DFT code and BoltzTraP2 26.3.1", "known_error": "In our only tests with gaps over 1 eV in r²SCAN, on three oxides and TiCoSb, whose gaps reach 2.2 eV, it fell short of all 14 measured coefficients, typically by a third. Our checks add no k-points between the lines that a note describes, so a value can occasionally be off by several times what they show, above all where many bands cross near an edge, as in a supercell."}, "notes": ["Each mass is that of one parabolic band with as many holes and the same conductivity or Seebeck coefficient.", "The values without an axis are for grains of all orientations side by side. In so low a symmetry the axes are the conductivity's principal ones, which are found anew at each doping and temperature.", "While one sign of carrier conducts, the coefficient depends on how the relaxation time changes with energy, and not on its length. The second set of values has scattering in proportion to the density of states, which in doped crystals missed measurements by more, nearly always falling short, and sometimes had the wrong sign.", "Doping only moves the Fermi level in the static crystal's bands, which is crude at 10²¹ per cm³. Phonon drag and polarons are left out, and whether the crystal can be so doped or so heated isn't calculated.", "The remaining notes are on the crystal's structure and ground state.", "The gap in r²SCAN is typically 20 to 30% too narrow, by our tests."], "caution": "Some of these results are doubtful; see the notes after them.", "structure": {"cell": {"a": 11.325, "b": 6.55, "c": 9.562, "beta": 112.83}, "sites": [["Y", "4c", 0.25, 0.25, 0], ["Y", "8f", 0.0856, 0.2438, 0.4993], ["B", "4e", 0, 0.8235, 0.25], ["B", "8f", 0.1197, 0.4626, 0.2468], ["O", "4e", 0, 0.3662, 0.25], ["O", "8f", 0.0482, 0.0667, 0.8915], ["O", "8f", 0.1078, 0.309, 0.748], ["O", "8f", 0.1256, 0.4083, 0.1029], ["O", "8f", 0.2222, 0.4075, 0.388]], "relaxed_in": "r²SCAN", "starting_structure": "a calculated one from the Open Quantum Materials Database"}, "values": {"net_doping_per_cm3": [1e+18, 1e+19, 1e+20, 1e+21], "seebeck_coefficient_microvolt_per_K": {"300 K": [747, 549, 350, 155], "600 K": [804, 605, 407, 209], "900 K": [834, 636, 437, 238]}, "seebeck_coefficient_with_scattering_by_density_of_states_microvolt_per_K": {"300 K": [727, 529, 331, 137], "600 K": [789, 591, 393, 196], "900 K": [821, 623, 424, 226]}, "seebeck_coefficient_by_axis_microvolt_per_K": {"best conducting": {"300 K": [745, 546, 348, 154], "600 K": [804, 606, 407, 210], "900 K": [833, 635, 436, 238]}, "second": {"300 K": [758, 560, 361, 157], "600 K": [794, 596, 397, 196], "900 K": [825, 626, 428, 229]}, "third": {"300 K": [759, 560, 363, 177], "600 K": [823, 625, 426, null], "900 K": [null, null, null, null]}}, "conductivity_over_relaxation_time_1e18_per_ohm_m_s": {"300 K": [0.0077, 0.077, 0.76, 7.1], "600 K": [0.0061, 0.061, 0.61, 5.8], "900 K": [0.005, 0.05, 0.5, 4.8]}, "conductivity_over_relaxation_time_by_axis_1e18_per_ohm_m_s": {"best conducting": {"300 K": [0.019, 0.19, 1.9, 17], "600 K": [0.015, 0.15, 1.5, 14], "900 K": [0.012, 0.12, 1.2, 12]}, "second": {"300 K": [0.0028, 0.028, 0.28, 2.8], "600 K": [0.0022, 0.022, 0.22, 2.1], "900 K": [0.0018, 0.018, 0.17, 1.6]}, "third": {"300 K": [0.0012, 0.012, 0.12, 1.1], "600 K": [0.0011, 0.011, 0.11, null], "900 K": [null, null, null, null]}}, "fermi_level_below_the_valence_band_top_eV": {"300 K": [-0.17, -0.11, -0.05, 0.02], "600 K": [-0.39, -0.27, -0.15, -0.02], "900 K": [-0.62, -0.44, -0.26, -0.07]}, "conductivity_mass_in_electron_masses": {"300 K": [3.7, 3.7, 3.7, 4.0], "600 K": [4.6, 4.6, 4.6, 4.9], "900 K": [5.6, 5.6, 5.7, 5.9]}, "seebeck_mass_in_electron_masses": {"300 K": [7.1, 7.1, 7.1, 6.4], "600 K": [5.5, 5.5, 5.5, 5.2], "900 K": [4.7, 4.7, 4.6, 4.4]}, "highest_power_factor_over_relaxation_time_1e10_W_per_m_K2_s": {"300 K": 17, "600 K": 25, "900 K": 27}, "doping_at_that_power_factor_per_cm3": {"300 K": 8e+20, "600 K": 1e+21, "900 K": 1e+21}, "seebeck_coefficient_at_that_power_factor_microvolt_per_K": {"300 K": 177, "600 K": 209, "900 K": 238}, "gap_of_these_bands_eV": 5.98}, "ground_state": {"method": "r²SCAN", "program": "dft", "energy_above_hull_meV_per_atom": 0, "magnetic_order": "none"}, "notes_on_the_results": {"notes": ["The bands have a gap of 5.98 eV, against a gap of 5.98 eV without spin–orbit coupling.", "Within 0.3 eV of their top, the valence bands have maxima at the zone-boundary point k = (1, 0, 0) (one valley), at a point near k = (0, 0.17, 0) (2 valleys, 0.17 eV lower), at a point near k = (0.68, 0.32, −0.25) (4 valleys, 0.26 eV lower), at Γ (one valley, 0.27 eV lower) and further off at other points. Here k is in the reciprocal axes of the conventional cell. Valleys with a barrier of under 15 meV between them count as one. Where two bands cross, the interpolation can make the crossing look like a valley.", "The sums count the calculated bands' states within 1.2 eV of the band edges, with BoltzTraP2's limit on the Fermi function's argument (fd._FD_XMAX) set to 60. For the second set, our script finds the mean squared velocity at each energy in bins of 0.005 meV, on up to eight randomly shifted k-meshes.", "BoltzTraP2 interpolated the bands from 760 k-points that symmetry leaves distinct, and misses further points near the edges by about 1 meV. The crystal's lattice planes lie up to 8.8 Å apart, so each k-point near a band edge was put on a line of 16 across the zone, at right angles to those planes. As a check, the sums were repeated with lines of half as many, and with a Fourier series that is smoother from one line to the next, each time with other random shifts. That changes the given tables of Seebeck coefficients and conductivities by 5% or less, with a coefficient's size taken as at least 86 μV/K and at most 500. Any that it changes by over 5%, or doesn't give, is null, as is an axis's coefficient wherever its conductivity is. So is any mass or power factor that rests on one, or itself changes by over 10%, or whose best doping isn't settled.", "The highest power factor is sought among the dopings of 10¹⁷ to 10²¹ per cm³ that give the coefficient the carriers' own sign, and leave the Fermi level within 0.5 eV of the gap. At 600 and 900 K it is still rising at one of those limits."]}, "run_times": {"this_property": ["r²SCAN+SOC single point with band energies, 4 runs (30 atoms, 30 k-points): from 35 s (bands at 46 k-points) to 82 s (bands at 120 k-points) on 16 vCPUs, summing to 3.5 min.", "r²SCAN+SOC single point with band energies, 3 runs (30 atoms, 30 k-points): from 92 s (bands at 164 k-points) to 2.0 min (bands at 165 k-points) on 16 vCPUs (Intel Xeon), summing to 5.2 min.", "BoltzTraP2, band interpolation and Boltzmann transport, 3 runs (30 atoms, 27 bands): from 60 s to 65 s (both of those: 760 irreducible k-points) on 4 vCPUs (Intel Xeon), summing to 3.1 min.", "BoltzTraP2, band interpolation and search for valleys (30 atoms, 27 bands, 273 irreducible k-points): 3 s on 4 vCPUs (AMD EPYC).", "Together these used 2.5 vCPU-hours."]}}